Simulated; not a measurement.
{"formula": "KAg2NbBr8", "space_group": "P-1", "property": "spin–orbit splittings at the band edges", "method": {"name": "r²SCAN with spin–orbit coupling", "program": "dft", "known_error": "In our tests on 11 semiconductors with no atom heavier than tellurium, r²SCAN's split-off energies were typically 5% under the measured ones (in Carrier and Wei, arXiv:cond-mat/0403409), while its gaps are usually too narrow, and its spin splittings have had only one test against measurement (Sakano et al., arXiv:1205.3005)."}, "notes": ["The bands, and so the gap, were made self-consistent with spin–orbit coupling, with no atom moved.", "The crystal has an inversion, which with time reversal keeps every level twofold, so no band's spins are split.", "Coordinates of k are in the reciprocal axes of the conventional cell.", "The remaining notes are on the crystal's structure and ground state.", "r²SCAN+rVV10 puts Cu's and Ag's filled d levels too high, so such a compound's gap is typically 1 to 2 eV too narrow, and can close."], "values": {"r²SCAN_gap_without_the_coupling_eV": 0.4, "r²SCAN_gap_with_the_coupling_eV": 0.39, "valence_top_at": "zone-boundary point k = (0.5, 0, 0.5)", "conduction_bottom_at": "zone-boundary point k = (0.5, 0, 0.5)", "valence_spin_splitting_meV": 0, "valence_spin_splitting_coefficient_α_eV_Å": 0, "conduction_spin_splitting_meV": 0, "conduction_spin_splitting_coefficient_α_eV_Å": 0}, "structure": {"cell": {"a": 6.551, "b": 6.899, "c": 8.979, "alpha": 67.17, "beta": 80.88, "gamma": 77.86}, "sites": [["K", "1a", 0, 0, 0], ["Ag", "2i", 0.47, 0.4954, 0.8156], ["Nb", "1g", 0, 0.5, 0.5], ["Br", "2i", 0.0488, 0.5052, 0.7778], ["Br", "2i", 0.1303, 0.8498, 0.3667], ["Br", "2i", 0.3678, 0.2986, 0.4871], ["Br", "2i", 0.4736, 0.8233, 0.9068]], "relaxed_in": "r²SCAN+rVV10", "starting_structure": "a calculated one from the Alexandria database"}, "ground_state": {"method": "r²SCAN+rVV10", "program": "dft", "energy_above_hull_meV_per_atom": 61, "magnetic_order": "none"}, "notes_on_the_results": {"notes": ["Without the coupling, neither edge is a threefold level that lies clear of the other bands, so no split-off energy is given."]}, "run_times": {"this_property": ["r²SCAN single point (12 atoms, 32 k-points): 13 s on 4 vCPUs (Intel Xeon).", "r²SCAN single point (12 atoms, 120 k-points): 7 s on 16 vCPUs (AMD EPYC).", "r²SCAN single point with band energies, 2 runs (12 atoms, 72 k-points): 16 s (bands at 7 k-points) and 31 s (bands at 204 k-points) on 16 vCPUs (Intel Xeon).", "r²SCAN+SOC single point with band energies (12 atoms, 48 k-points, with a search for the band edges over many further k-points): 26 s on 16 vCPUs (Intel Xeon).", "Together these used 22 vCPU-minutes."]}}